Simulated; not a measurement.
{"formula": "C4H8CaO10P2", "space_group": "P2/c", "property": "effective masses", "method": {"name": "r²SCAN+rVV10 without spin–orbit coupling or phonons, as the bare bands' conductivity masses, averaged over each edge's carriers at 300 K", "program": "The DFT code and BoltzTraP2 26.3.1"}, "notes": ["The layers lie in the bc plane.", "A carrier's mass is the harmonic mean over directions.", "The distance to the next band is the least at one k-point, among the states within 0.1 eV of the edge.", "A density-of-states mass gives the effective density of states at 300 K, and can lie under the conductivity mass where a band isn't parabolic.", "Values are capped at 50 mₑ. A heavier mass is only rough, and the interpolation's noise can make it far too light.", "Coordinates of k are in the reciprocal axes of the conventional cell.", "The remaining notes are on the crystal's structure and ground state.", "The gap in r²SCAN+rVV10 is typically 20 to 30% too narrow, by our tests."], "caution": "Some of these results are doubtful; see the notes after them.", "structure": {"cell": {"a": 12.824, "b": 5.45, "c": 7.294, "beta": 105.81}, "sites": [["Ca", "2e", 0, 0.1223, 0.25], ["H", "4g", 0.1575, 0.2887, 0.0309], ["H", "4g", 0.2815, 0.3212, 0.5281], ["H", "4g", 0.2926, 0.0549, 0.6711], ["H", "4g", 0.4979, 0.2876, 0.0309], ["C", "4g", 0.285, 0.2542, 0.6706], ["C", "4g", 0.3793, 0.3657, 0.8145], ["P", "4g", 0.1575, 0.3256, 0.7195], ["O", "4g", 0.068, 0.1883, 0.5797], ["O", "4g", 0.1401, 0.3996, 0.2251], ["O", "4g", 0.1702, 0.1991, 0.9187], ["O", "4g", 0.3984, 0.4128, 0.3186], ["O", "4g", 0.4365, 0.2056, 0.9339]], "relaxed_in": "r²SCAN+rVV10", "starting_structure": "a measured one from the Crystallography Open Database"}, "values": {"electron_mass_mₑ": 20, "electron_masses_by_direction_mₑ": {"along b": 13, "along c": 20, "normal to the bc plane": "over 50"}, "electron_mass_within_layers_mₑ": 16, "electron_density_of_states_mass_mₑ": 11, "effective_density_of_conduction_states_at_300_K_per_cm3": 9.3e+20, "conduction_bottom_at": "zone-boundary point k = (0.5, 0, 0)", "distance_to_the_next_conduction_band_eV": 0.0, "hole_mass_mₑ": 32, "hole_masses_by_direction_mₑ": {"at 12° from the normal to the bc plane": 13, "at 12° from c": "over 50", "along b": "over 50"}, "hole_mass_within_layers_mₑ": "over 50", "hole_density_of_states_mass_mₑ": 23, "effective_density_of_valence_states_at_300_K_per_cm3": 2.7e+21, "valence_top_at": "zone-boundary point k = (0, 0.5, 0)", "distance_to_the_next_valence_band_eV": 0.0}, "ground_state": {"method": "r²SCAN+rVV10", "program": "dft", "energy_above_hull_meV_per_atom": 122, "magnetic_order": "none"}, "notes_on_the_results": {"notes": ["Electrons, whose edge lies at the zone-boundary point k = (0.5, 0, 0): 12.8 mₑ along b, 20.3 along c and 52 normal to the bc plane, with a harmonic mean of 20.5. Within the layers the mass runs from 12.8 mₑ along b to 20.3 along c, with a harmonic mean of 15.7. Their density-of-states mass, with all bands and valleys, is 11.2 mₑ. At the edge's own wavevector, the next band lies 0.16 eV higher. Among the states within 0.1 eV of the edge, that vertical distance falls to zero.", "Holes, whose edge lies at the zone-boundary point k = (0, 0.5, 0): 12.8 mₑ at 12° from the normal to the bc plane, 120 at 12° from c and 130 along b, with a harmonic mean of 31.8. Within the layers the mass runs from 88 mₑ along c to 130 along b, with a harmonic mean of 100. Their density-of-states mass, with all bands and valleys, is 22.8 mₑ. At the edge's own wavevector, the next band lies 0.07 eV lower. Among the states within 0.1 eV of the edge, that vertical distance falls to zero."], "on_the_method": {"known_error": "We have no test on bands as narrow as its electrons' and holes', whose masses depend strongly on the functional, and whose real carriers often hop as small polarons."}}, "run_times": {"this_property": ["r²SCAN+rVV10 single point with band energies, 4 runs (50 atoms, 24 k-points): from 17 s (bands at 39 k-points) to 60 s (bands at 320 k-points) on 16 vCPUs (AMD EPYC), summing to 2.5 min.", "BoltzTraP2, band interpolation and Boltzmann transport (50 atoms, 10 bands, 199 irreducible k-points): 4 s on 4 vCPUs (AMD EPYC).", "Together these used 41 vCPU-minutes."]}}